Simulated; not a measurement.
{"formula": "MgBeTe2", "space_group": "I-42d", "property": "surface energy and band edges", "of": {"face": "(1 0 1)", "terminations": ["half a plane of Te, with Mg at 0.68 Å beneath it as cut", "half a plane of Te, with Mg at 0.68 Å beneath it as cut"]}, "method": {"name": "r²SCAN+rVV10 on a slab, with HSE06 for the band edges that are marked so", "program": "dft", "known_error": "In our tests on ten faces, ionisation energies were on average 0.4 eV off in HSE06 and 0.8 in r²SCAN, and up to 1.1 and 1.7 too low (MgO), and seven faces' affinities 0.3 and 0.4 eV off on average, and up to 0.9 and 1.2; the surface energy is untested."}, "notes": ["The band edges are the crystal's own, and leave out the face's states in the gap, which either side may hold.", "The cut leaves half of one plane on each side, and a face that ends in a whole plane can have very different values.", "The cut breaks 7.4 Mg–Te (2.78 Å) and 2.5 Be–Te (2.46 Å) bonds per nm², for the two new faces together.", "The slab's two sides end in the same planes, but their atoms may lie differently, so its energy and stress are their means, and any pair of numbers has one for each.", "The slab is bare and stoichiometric. A learned potential (PET-OMat) chose its cut and starting positions, from which r²SCAN+rVV10 relaxed it, with its middle held. A reconstruction may have been missed.", "The remaining notes are on the crystal's structure and ground state.", "The gap in r²SCAN+rVV10 is typically 20 to 30% too narrow, by our tests.", "With spin–orbit coupling a gap in r²SCAN+rVV10 is usually too narrow, so it needn't be nearer the real one than the gap without."], "caution": "Some of these results are doubtful; see the notes after them.", "values": {"mean_surface_energy_J_per_m2": 0.69, "ionisation_energy_eV": [6.21, 5.93], "electron_affinity_eV": [3.74, 3.45], "ionisation_energy_hse06_eV": [6.44, 6.15], "electron_affinity_hse06_eV": [3.58, 3.29], "filled_surface_states_above_valence_top_eV": 1.05, "mean_tensile_surface_stress_averaged_over_directions_N_per_m": 0.4, "outer_atoms_move_out_from_slab_middle_A": [{"Te": 0.25}, {"Te": 0.28}]}, "structure": {"cell": {"a": 6.129, "c": 11.684}, "sites": [["Mg", "4a", 0, 0, 0], ["Be", "4b", 0, 0, 0.5], ["Te", "8d", 0.294, 0.25, 0.125]], "relaxed_in": "r²SCAN+rVV10", "starting_structure": "a calculated one, made by putting other elements into a structure from the Materials Project or the Crystallography Open Database and relaxing it with the learned potential PET-OMat", "slab": {"atoms": 64, "thickness_A": 21.7, "surface_cell": {"a": 7.27, "b": 11.32, "gamma": 100.7}}}, "ground_state": {"method": "r²SCAN+rVV10", "program": "dft", "energy_above_hull_meV_per_atom": 38, "magnetic_order": "none"}, "notes_on_the_results": {"notes": ["Relaxing moves Mg atoms by up to 2.5 Å, so the values are of a face that has rearranged, and may no longer end as it was cut.", "The values leave out spin–orbit coupling, which takes the crystal's gap from 2.47 to 2.21 eV, and can move both band edges.", "Another cut of this face gives 0.72 J/m², as the mean of its two sides.", "Another cut of this face gives 0.78 J/m²."]}, "run_times": {"this_property": ["The learned potential PET-OMat, first guess at the structure, which DFT may not use (8 atoms): 8 s on 4 vCPUs (Intel Xeon).", "The learned potential PET-OMat, screening and relaxations of candidate slabs, 3 runs (at most 128 atoms): from 31 s (1 face) to 4.5 min (13 faces) on 16 vCPUs, summing to 6.2 min.", "r²SCAN+rVV10 relaxation in a fixed cell, 2 runs (cell with vacuum): 48 s (24 atoms, 9 k-points, 5 steps) and 51 s (40 atoms, 3 k-points, 4 steps) on 4 vCPUs.", "r²SCAN+rVV10 single point, 3 runs: from 8 s (8 atoms, 54 k-points) to 68 s (24 atoms, 9 k-points, cell with vacuum) on 4 vCPUs, summing to 95 s.", "r²SCAN+rVV10 single point (40 atoms, 8 k-points, cell with vacuum): 32 s on 16 vCPUs (AMD EPYC).", "r²SCAN+rVV10 relaxation in a fixed cell, 8 runs (cell with vacuum): from 28 s (40 atoms, 9 k-points, 5 steps) to 2.5 min (64 atoms, 6 k-points, 7 steps) on 16 vCPUs, summing to 10 min.", "r²SCAN+rVV10 single point, 14 runs: from 10 s (48 atoms, 2 k-points, cell with vacuum) to 5.8 min (64 atoms, 45 k-points, cell with vacuum) on 16 vCPUs, summing to 16 min.", "r²SCAN+rVV10 single point, 5 runs: from 19 s (16 atoms, 30 k-points) to 62 s (48 atoms, 2 k-points, cell with vacuum) on 4 vCPUs (Intel Xeon), summing to 3.0 min.", "r²SCAN+rVV10 single point with band energies, 5 runs (cell with vacuum): from 2.2 min (40 atoms, 9 k-points, bands at 20 k-points) to 4.4 min (64 atoms, 8 k-points, bands at 14 k-points) on 16 vCPUs (Intel Xeon), summing to 15 min.", "r²SCAN+rVV10 single point with band energies, 2 runs (8 atoms, bands at 1 k-point): 10 s (32 k-points) and 12 s (75 k-points) on 4 vCPUs (Intel Xeon).", "HSE06 single point with band energies (8 atoms, 75 k-points, bands at 2 k-points): 27 s on 16 vCPUs (Intel Xeon).", "HSE06 single point, 5 runs (cell with vacuum): from 32 s (24 atoms, 4 k-points) to 2.5 min (48 atoms, 4 k-points) on 16 vCPUs, summing to 6.0 min.", "Together these used 15 vCPU-hours.", "These runs were for 5 cuts of its faces together."]}}